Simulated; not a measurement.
{"formula": "Rb2NbCl4F2", "space_group": "C2/m", "property": "magnetic ground state among collinear orders", "method": {"name": "r²SCAN+rVV10", "program": "dft", "known_error": "On insulators without a U in our tests, it told rightly whether a magnet has a net moment or is an antiferromagnet in 124 of 135, missed measured ordered moments by 0.4 μB on average, and gave an order to 9 of 22 that really have none. Its competing phases and elements may have used any of our builds. Put on one zero, their energies agreed within 0.13 meV per atom in nine of ten, but about one magnetic run in fifty ended in another state."}, "notes": ["The moments are spins alone, and a site's is that within a sphere whose radius is about 0.4 of its atom's shortest bond. That holds only a third to three quarters of a 4d or 5d ion's spin.", "Without a U, the gap in r²SCAN+rVV10 of a compound with moments on an open d shell can be several times too narrow."], "caution": "Some of these results are doubtful; see the notes after them.", "values": {"magnetic_order": "antiferromagnetic", "kind_of_order_is_decided_in_this_method": true, "net_moment_μB_per_formula_unit": 0.0, "site_moments_μB": {"Nb": [0.41, -0.41]}, "list_of_orders": [{"order": "the ground state's order (spins opposed in half of the Nb–Nb pairs at 6.74 Å and all at 7.13 Å)", "energy_meV_per_magnetic_atom": -3.7}, {"order": "spins opposed in half of the Nb–Nb pairs at 6.74 Å and half at 7.13 Å", "energy_meV_per_magnetic_atom": -1.8}, {"order": "spins opposed in all of the Nb–Nb pairs at 6.74 Å and none at 7.13 Å", "energy_meV_per_magnetic_atom": 0.0}, {"order": "parallel spins", "energy_meV_per_magnetic_atom": 0}]}, "structure": {"cell": {"a": 8.945, "b": 10.079, "c": 6.751, "beta": 131.69}, "sites": [["Rb", "4g", 0, 0.2819, 0], ["Nb", "2c", 0, 0, 0.5], ["Cl", "4h", 0, 0.2439, 0.5], ["Cl", "4i", 0.1932, 0, 0.9791], ["F", "4i", 0.2502, 0, 0.5831]], "relaxed_in": "r²SCAN+rVV10", "starting_structure": "a calculated one, made by putting other elements into a structure from the Materials Project or the Crystallography Open Database and relaxing it with the learned potential PET-OMat"}, "ground_state": {"method": "r²SCAN+rVV10", "program": "dft", "energy_above_hull_meV_per_atom": 0}, "notes_on_the_results": {"notes": ["By their coarse meshes of k-points, the list's energies can be several meV off.", "Spins are opposed in half of the Nb–Nb pairs at 6.74 Å and in all at 7.13 Å. The spins form alternating (001) layers, 5.0 Å apart. With its spins parallel, the net moment is 1.00 μB per formula unit, which counts the spin outside the spheres too.", "This is the lowest state found from seven collinear starts. The list's distances and energies, per Nb, are from rougher runs with fewer k-points, on the structure relaxed from parallel spins. With the full k-points, and relaxed only where that promised a gain, this state lies 3.7 meV per Nb below parallel spins. Relaxing this order promised next to no gain, so its structure is the one to which the parallel start relaxed. The list leaves out the state without moments, which lies at +421."]}}